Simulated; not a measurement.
{"formula": "NaLaMgTeO6", "space_group": "P2_1/m", "property": "band gap under pressure", "method": {"name": "r²SCAN, from cells of slightly less and more volume with the shape and atoms relaxed, at 0 K", "program": "dft", "known_error": "In our tests of r²SCAN on nine mostly stiff crystals without moments, the gap's dE/d ln V was on average 1.0 eV from the measured one and its dE/dP 7 meV per GPa, though a soft crystal's error per GPa can be many times that."}, "notes": ["The slopes leave out spin–orbit coupling, which can change them.", "The remaining notes are on the crystal's structure and ground state.", "The gap in r²SCAN is typically 20 to 30% too narrow, by our tests."], "caution": "Some of these results are doubtful; see the notes after them.", "structure": {"cell": {"a": 5.569, "b": 5.542, "c": 7.86, "beta": 90.29}, "sites": [["Na", "2e", 0.2364, 0.25, 0.4993], ["La", "2e", 0.2451, 0.25, 0.0012], ["Mg", "2e", 0.7484, 0.25, 0.2682], ["Te", "2e", 0.7445, 0.25, 0.7434], ["O", "2e", 0.6695, 0.25, 0.5132], ["O", "2e", 0.8069, 0.25, 0.9931], ["O", "4f", 0.0162, 0.5051, 0.2662], ["O", "4f", 0.4951, 0.509, 0.2008]], "relaxed_in": "r²SCAN", "starting_structure": "a calculated one from the Materials Project"}, "values": {"gap_slope_with_pressure_meV_per_GPa": 56.2, "gap_slope_with_log_volume_eV": -7.38, "least_direct_gap_slope_with_log_volume_eV": -7.52, "hydrostatic_bulk_modulus_GPa": 131}, "ground_state": {"method": "r²SCAN", "program": "dft", "energy_above_hull_meV_per_atom": 0, "band_gap_eV": 3.65, "band_gap_with_spin_orbit_eV": 3.66, "magnetic_order": "none"}, "notes_on_the_results": {"notes": ["With 2% less and more volume (steps of 0.02 in ln V), and the shape and atoms relaxed, the pressure changes by +2.74 and −2.51 GPa, which is a bulk modulus of 131 GPa. Each 1% of volume changes a by 0.29%, b by 0.32% and c by 0.40%, and the angles too.", "The r²SCAN gap changes by +149 meV when squeezed and by −146 meV when stretched, so dE/d ln V is −7.38 eV and dE/dP is 56.2 meV per GPa.", "The least direct gap changes by +152 meV when squeezed and by −149 meV when stretched, so its dE/d ln V is −7.52 eV and its dE/dP is 57.3 meV per GPa.", "Its elastic constants didn't settle whether the structure is mechanically stable, and these results are for it with its symmetry kept."]}, "run_times": {"this_property": ["r²SCAN relaxation in a fixed cell, 7 runs (20 atoms, 150 k-points): from 17 s (3 steps) to 41 s (6 steps) on 16 vCPUs (AMD EPYC), summing to 3.0 min.", "r²SCAN single point with band energies, 3 runs (20 atoms, 36 k-points, bands at 47 k-points): 7 to 8 s each on 16 vCPUs (AMD EPYC), summing to 22 s.", "Together these used 54 vCPU-minutes."]}}